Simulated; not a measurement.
{"formula": "Ca3AuAl3", "space_group": "C2/m", "property": "plasma frequency and Fermi velocity", "method": {"name": "r²SCAN", "program": "The DFT code and BoltzTraP2 26.3.1", "known_error": "In our tests on 28 metals, its plasma frequencies missed the measured ones by 13% in the median and were mostly too high, most of all in the magnets Fe and FeSn, at 1.7 and 2.6 times the measured."}, "notes": ["BoltzTraP2 interpolated the bands from 1256 irreducible k-points. The sums over the Fermi surface are at 300 K, without spin–orbit coupling. The plasma frequency is Drude's, unscreened. All electrons are taken to have one mean free path λ, which isn't calculated. Correlations that make electrons heavier are left out."], "structure": {"cell": {"a": 11.115, "b": 4.547, "c": 15.009, "beta": 110.13}, "sites": [["Ca", "4i", 0.0249, 0, 0.3831], ["Ca", "4i", 0.1064, 0, 0.922], ["Ca", "4i", 0.2492, 0, 0.2322], ["Au", "4i", 0.2544, 0, 0.6062], ["Al", "4i", 0.3493, 0, 0.4621], ["Al", "4i", 0.3998, 0, 0.9217], ["Al", "4i", 0.4514, 0, 0.7625]], "relaxed_in": "r²SCAN", "starting_structure": "a calculated one from the Alexandria database"}, "values": {"plasma_frequency_eV": 3.24, "rms_fermi_velocity_1e5_m_per_s": 3.94, "resistivity_times_mean_free_path_1e-16_ohm_m2": 20.1, "lowest_plasma_frequency_eV": 2.48, "highest_plasma_frequency_eV": 4.19, "resistivity_times_mean_free_path_along_best_axis_1e-16_ohm_m2": 13.2, "resistivity_times_mean_free_path_along_worst_axis_1e-16_ohm_m2": 30.3}, "ground_state": {"method": "r²SCAN", "program": "dft", "energy_above_hull_meV_per_atom": 62, "magnetic_order": "none"}, "notes_on_the_results": {"notes": ["The plasma frequency is 4.19 eV along b, 2.80 at 10° from [101] and 2.48 at 8° from [10−1], with a root mean square of 3.24. On their own k-mesh, these sums have 0.66 states per eV and atom at the Fermi level.", "The resistivity times λ is 13.2 × 10⁻¹⁶ Ω m² along b, 24.4 at 10° from [101] and 30.3 at 8° from [10−1], with a harmonic mean of 20.1."]}, "run_times": {"this_property": ["r²SCAN single point with band energies, 7 runs (14 atoms, 144 k-points): from 11 s (bands at 64 k-points) to 49 s (bands at 1,256 k-points) on 16 vCPUs, summing to 3.2 min.", "BoltzTraP2, band interpolation and Boltzmann transport, 4 runs (14 atoms, 10 bands): from 4 s (64 irreducible k-points) to 9 s (1,256 irreducible k-points) on 4 vCPUs (AMD EPYC), summing to 21 s.", "Together these used 53 vCPU-minutes."]}}